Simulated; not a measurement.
{"formula": "Mg13Co", "space_group": "C2/m", "property": "orbital make-up of the electronic states", "method": {"name": "r²SCAN, with Löwdin's projections of the states", "program": "our DFT code", "known_error": "In our tests on 61 crystals, our DFT code and VASP agreed within 0.05 eV on a centre and 1 point on a share nine times in ten, but another choice of orbitals often changes a share by 10 to 60% of itself, and typically moves a centre by 0.1 eV, or by 0.3 for an early metal's d and 0.7 for a metal's p."}, "notes": ["Our DFT code projects the states on free atoms' orbitals, made orthogonal by Löwdin's method, and our own script averages over energy, so counts and shares are approximate.", "A shell's centre is the mean energy of the middle 80% of its filled states, over all its element's atoms, and its marks are the means around their 10% and 90% points. Its count includes its share of the bonds, so a formally empty shell has one too.", "Energies are from the Fermi level, and states are counted down to −12 eV. A shell may have gaps between its marks, so its centre is a mean and needn't be a level. Weight in a distant band can pull a mark far out, and the centre too.", "Densities of states are of both spins, and are converged to about 5%, except beside narrow peaks and in dips. Those at the Fermi level are averaged over about 0.1 eV, so beside a steep edge they take in its tail.", "The remaining notes are on the crystal's structure and ground state.", "r²SCAN puts the magnetic metals Cr, Fe and Co too low in energy beside many of their compounds, so one that has been made can seem unstable, most of all where that element is among its competing phases.", "r²SCAN can give a metal moments that are too large, or that the real one lacks, and can choose the wrong order."], "caution": "Some of these results are doubtful; see the notes after them.", "structure": {"cell": {"a": 12.356, "b": 8.732, "c": 5.615, "beta": 102}, "sites": [["Mg", "2a", 0, 0, 0], ["Mg", "4i", 0.2164, 0, 0.3744], ["Mg", "4i", 0.3874, 0, 0.0842], ["Mg", "8j", 0.0763, 0.2871, 0.3142], ["Mg", "8j", 0.1705, 0.1709, 0.806], ["Co", "2c", 0, 0, 0.5]], "relaxed_in": "r²SCAN", "starting_structure": "a calculated one from the Open Quantum Materials Database"}, "values": {"filled_shells": {"Co 3d": {"electrons_per_atom": 8.2, "centre_eV": -1.54, "lower_mark_eV": -2.5, "upper_mark_eV": -0.5}}, "states_at_the_fermi_level_per_eV_per_atom": 0.36, "mean_states_per_eV_per_atom_in_ranges_from_the_fermi_level": {"−1.5 to 0 eV": 0.53, "−0.3 to 0 eV": 0.33, "0 to 0.3 eV": 0.39, "0 to 1.5 eV": 0.41}, "shares_at_the_fermi_level_percent": {"Co 3d": 20, "the rest": 80}, "states_at_the_fermi_level_per_eV_per_atom_of_its_element": {"Co 3d": 1.0}}, "ground_state": {"method": "r²SCAN", "program": "our DFT code", "energy_above_hull_meV_per_atom": 51, "magnetic_order": "antiferromagnetic"}, "notes_on_the_results": {"notes": ["Within 1.5 eV of the Fermi level the density of states, per eV and atom and averaged over about 0.1 eV, is highest (0.70) at −0.60 eV. Within 1.5 eV of the Fermi level it is lowest (0.32) at −0.15 eV.", "The rest of the states lies in shells that aren't named, such as most elements' outer s, or in no orbital, as between the atoms. At the Fermi level it is so large that the named shells are a poor description. Most metals' empty p shells aren't projected on, so their neighbours' counts and shares take in part of that weight."]}, "run_times": {"this_property": ["Our DFT code, r²SCAN single point with density of states (28 atoms, 84 k-points, 576-point k-mesh for the density of states, spin-polarised): 6.0 min on 16 vCPUs (AMD EPYC)."]}}